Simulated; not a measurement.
{"formula": "Y4GaS3", "space_group": "I4/mmm", "property": "Bader charges", "method": {"name": "r²SCAN, with Bader's analysis of the density", "program": "our DFT code", "known_error": "In our tests on over 100 crystals, our DFT code's and VASP's mean charges of an element differed by 0.01 e in the median, and by about 0.3 e at most, in perchlorates, where our DFT code's match a calculation with all the electrons."}, "notes": ["Sites are numbered by element in the order of the structure's list, and are given only where an element's atoms differ by 0.05 e or more.", "A Bader charge is not an oxidation state: in a salt it's usually smaller, and in an alloy it also counts how the atoms share the space.", "Our own script averages the atoms' charges, and gives any maximum of the density on a bond between two like atoms of a non-metal or metalloid to those atoms.", "Electrons between the atoms, as in an electride, count as an atom's unless the density has a maximum there."], "values": {"mean_charges_e": {"Y": 1.73, "Ga": -2.03, "S": -1.63}, "charges_of_unlike_sites_e": {"Y1": 1.69, "Y2": 1.77}, "mean_basin_volumes_Å3": {"Y": 15.8, "Ga": 32.4, "S": 27.8}}, "structure": {"cell": {"a": 5.628, "c": 11.288}, "sites": [["Y", "4c", 0, 0.5, 0], ["Y", "4e", 0, 0, 0.2508], ["Ga", "2a", 0, 0, 0], ["S", "2b", 0, 0, 0.5], ["S", "4d", 0, 0.5, 0.25]], "relaxed_in": "r²SCAN", "starting_structure": "a calculated one, made by putting other elements into a structure from the Materials Project or the Crystallography Open Database and relaxing it with the learned potential PET-OMat"}, "ground_state": {"method": "r²SCAN", "program": "our DFT code", "energy_above_hull_meV_per_atom": 0, "magnetic_order": "none"}, "run_times": {"this_property": ["Our DFT code, r²SCAN single point with Bader charges (8 atoms, 600 k-points): 20 s on 4 vCPUs (AMD EPYC)."]}}